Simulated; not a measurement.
{"formula": "Cu2HgSiS4", "space_group": "I-42m", "property": "phonon spectrum", "method": {"name": "harmonic phonons by finite displacements in r²SCAN", "program": "The DFT code for the forces and phonopy 4.13 for the interpolation, with our own scripts for the force constants and sums", "known_error": "In our tests of r²SCAN on insulators without moments, the highest optical frequency at Γ, without any longitudinal shift, was typically 1.3% from the measured one (91 crystals) and the entropy at 298 K 1.2% (62), with nine in ten within about 6 and 4%, but one soft polar mode was 30% too low."}, "notes": ["The force constants are from frozen waves at 4 distinct wavevectors, on a superlattice that is at least 10 Å across.", "The LO–TO splitting is from Born charges and ε∞ found by perturbation theory with r²SCAN.", "The optical frequencies at Γ are without the shift of the longitudinal modes.", "The sums over the modes are given whether or not the crystal survives to each temperature, and leave out anharmonicity and thermal expansion.", "An instability between the calculated wavevectors could be missed, as could a weak one to a uniform strain.", "The Debye temperature is that of a Debye spectrum with the same mean frequency, and can lie far from the usual one, which rests on the sound waves.", "The dispersion's lines are in the reciprocal axes of the conventional cell, and run from Γ up to the wave that doubles the primitive cell. A point with * is interpolated, which is least sure for the lowest branches, and can make a real mode imaginary. At ζ = 0 the longitudinal modes have their shift for that direction.", "Wavevectors q are in the reciprocal axes of the conventional cell.", "The values leave out spin–orbit coupling.", "The remaining notes are on the crystal's structure and ground state.", "r²SCAN puts Cu's and Ag's filled d levels too high, so such a compound's gap is typically 0.6 to 1.1 eV too narrow, and can close."], "structure": {"cell": {"a": 5.467, "c": 10.276}, "sites": [["Cu", "4d", 0, 0.5, 0.25], ["Hg", "2a", 0, 0, 0], ["Si", "2b", 0, 0, 0.5], ["S", "8i", 0.2167, 0.2167, 0.3692]], "relaxed_in": "r²SCAN", "starting_structure": "a calculated one from the Alexandria database"}, "values": {"has_imaginary_modes": false, "highest_frequency_cm-1": 526, "optical_frequencies_at_gamma_cm-1": [45, 45, 56, 80, 114, 114, 156, 164, 164, 257, 257, 274, 278, 278, 287, 293, 296, 380, 471, 471, 504], "highest_longitudinal_frequency_at_gamma_cm-1": 521, "frequencies_at_zone_boundary_cm-1": {"q = (1/2, 0, 1/2)": [36, 44, 54, 71, 77, 85, 97, 105, 117, 176, 185, 194, 221, 242, 262, 274, 287, 288, 294, 302, 374, 480, 492, 506], "q = (0, 0, 1)": [37, 37, 44, 67, 67, 71, 109, 109, 114, 180, 194, 194, 243, 243, 263, 273, 273, 273, 283, 304, 376, 479, 479, 523], "q = (1/2, 1/2, 0)": [39, 40, 41, 54, 68, 79, 94, 101, 129, 187, 187, 188, 229, 240, 248, 267, 267, 296, 297, 315, 381, 476, 485, 526]}, "dispersion_cm-1": {"(ζ, 0, 0)": {"ζ = 0": [0, 0, 0, 45, 49, 56, 80, 114, 114, 156, 164, 178, 257, 260, 274, 278, 283, 287, 293, 296, 380, 471, 501, 504], "ζ = 1/4*": [28, 35, 48, 54, 70, 73, 80, 109, 112, 164, 172, 180, 238, 254, 265, 277, 285, 292, 297, 299, 378, 474, 501, 502], "ζ = 1/2*": [35, 47, 53, 70, 80, 87, 100, 102, 114, 180, 186, 187, 220, 245, 258, 278, 287, 291, 294, 298, 374, 480, 498, 502], "ζ = 3/4*": [41, 44, 46, 72, 73, 73, 105, 108, 118, 177, 192, 198, 231, 243, 259, 276, 280, 281, 291, 299, 374, 480, 487, 514], "ζ = 1": [37, 37, 44, 67, 67, 71, 109, 109, 114, 180, 194, 194, 243, 243, 263, 273, 273, 273, 283, 304, 376, 479, 479, 523]}, "(ζ, ζ, 0)": {"ζ = 0": [0, 0, 0, 45, 49, 56, 80, 114, 114, 156, 164, 178, 257, 260, 274, 278, 283, 287, 293, 296, 380, 471, 501, 504], "ζ = 1/8*": [24, 27, 42, 46, 60, 66, 80, 110, 114, 161, 169, 178, 250, 252, 267, 278, 280, 291, 298, 300, 379, 473, 498, 505], "ζ = 1/4*": [37, 38, 48, 50, 79, 82, 93, 98, 115, 175, 179, 180, 237, 241, 257, 275, 276, 294, 304, 306, 378, 478, 490, 510], "ζ = 3/8*": [39, 40, 46, 56, 72, 83, 92, 101, 124, 184, 186, 186, 231, 239, 245, 270, 272, 294, 301, 312, 380, 480, 483, 521], "ζ = 1/2": [39, 40, 41, 54, 68, 79, 94, 101, 129, 187, 187, 188, 229, 240, 248, 267, 267, 296, 297, 315, 381, 476, 485, 526]}, "(0, 0, ζ)": {"ζ = 0": [0, 0, 0, 45, 45, 59, 80, 114, 114, 164, 164, 164, 257, 257, 274, 278, 278, 287, 296, 300, 380, 471, 471, 521], "ζ = 1/4*": [17, 17, 32, 48, 48, 65, 79, 113, 113, 165, 168, 168, 256, 256, 272, 278, 278, 286, 297, 298, 379, 472, 472, 521], "ζ = 1/2*": [29, 29, 43, 56, 56, 76, 87, 111, 111, 169, 179, 179, 251, 251, 268, 276, 276, 282, 291, 301, 378, 475, 475, 522], "ζ = 3/4*": [35, 35, 44, 64, 64, 73, 108, 110, 110, 176, 189, 189, 246, 246, 264, 274, 274, 277, 285, 303, 377, 478, 478, 523], "ζ = 1": [37, 37, 44, 67, 67, 71, 109, 109, 114, 180, 194, 194, 243, 243, 263, 273, 273, 273, 283, 304, 376, 479, 479, 523]}}, "density_of_states": {"bin_width_cm-1": 40, "percent_of_modes": [5, 17, 13, 2, 12, 4, 15, 14, 0, 4, 0, 4, 8, 1]}, "mean_frequency_cm-1": 218, "mean_frequency_by_element_cm-1": {"Cu": 111, "Hg": 58, "Si": 374, "S": 273}, "debye_temperature_of_the_mean_frequency_K": 419, "widest_gap_cm-1": 89, "branch_groups": [{"branches": 9, "range_cm-1": [0, 129], "kinetic_energy_percent": {"Cu": 55, "Hg": 31, "S": 11}}, {"branches": 3, "range_cm-1": [156, 198], "kinetic_energy_percent": {"S": 55, "Si": 25, "Cu": 17}}, {"branches": 8, "range_cm-1": [220, 315], "kinetic_energy_percent": {"S": 90}}, {"branches": 1, "range_cm-1": [374, 382], "kinetic_energy_percent": {"S": 100}}, {"branches": 3, "range_cm-1": [471, 526], "kinetic_energy_percent": {"Si": 61, "S": 38}}], "zero_point_energy_meV_per_atom": 40.6, "vibrational_free_energy_meV_per_atom": {"50 K": 40, "100 K": 35, "200 K": 17, "298 K": -12, "600 K": -139, "1000 K": -367}, "vibrational_entropy_J_per_K_mol_atoms": {"50 K": 5.0, "100 K": 11.9, "200 K": 23.4, "298 K": 31.8, "600 K": 48.2, "1000 K": 60.6}, "isochoric_heat_capacity_J_per_K_mol_atoms": {"50 K": 7.2, "100 K": 13.2, "200 K": 19.7, "298 K": 22.2, "600 K": 24.2, "1000 K": 24.7}, "isochoric_specific_heat_at_298_K_J_per_g_K": 0.366, "mean_on_site_force_constant_N_per_m": {"Cu": 58, "Hg": 68, "Si": 272, "S": 161}, "rms_displacement_along_one_axis_at_298_K_Å": {"Cu": 0.128, "Hg": 0.139, "Si": 0.085, "S": 0.096}, "rms_displacement_along_one_axis_at_0_K_Å": {"Cu": 0.054, "Hg": 0.043, "Si": 0.047, "S": 0.05}, "rms_displacement_by_axis_at_298_K_Å": {"Cu": {"c": 0.132, "perpendicular to c": 0.127}, "Hg": {"c": 0.152, "perpendicular to c": 0.132}, "Si": {"c": 0.085, "perpendicular to c": 0.084}, "S": {"c": 0.097, "perpendicular to c": 0.096}}}, "ground_state": {"method": "r²SCAN", "program": "dft", "energy_above_hull_meV_per_atom": 0, "magnetic_order": "none"}, "notes_on_the_results": {"notes": ["The zone's boundary is listed only where a wave doubles the cell. The softest mode there has 90% of its kinetic energy on Hg, and moves the atoms mostly along c. Hg moves furthest."]}, "run_times": {"this_property": ["r²SCAN single point (8 atoms, 8×8×8 k-mesh): 18 s on 4 vCPUs (AMD EPYC).", "r²SCAN single point, 34 runs: from 16 s to 53 s (both of those: 8 atoms, 8×8×8 k-mesh) on 16 vCPUs, summing to 17 min.", "r²SCAN DFPT permittivity and Born charges with their ground state (8 atoms, 245 k-points, 980-point k-mesh for the density and further k-points of its own for the field's response): 46 s on 16 vCPUs (AMD EPYC).", "phonopy, phonon spectrum and thermal properties from given force constants (8 atoms): 3 s on 4 vCPUs (AMD EPYC).", "phonopy, phonon density of states from given force constants (8 atoms): 2 s on 4 vCPUs (AMD EPYC).", "phonopy, phonon dispersion from given force constants (8 atoms): 2 s on 4 vCPUs (AMD EPYC).", "Together these used 4.8 vCPU-hours."]}}